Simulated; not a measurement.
{"formula": "NiPt3", "space_group": "P6_3/mmc", "property": "surface energy and work function", "of": {"face": "(1 0 -1 0)", "termination": "2 Pt, with NiPt at 0.77 Å beneath it as cut"}, "method": {"name": "r²SCAN on a slab", "program": "dft", "known_error": "In our r²SCAN tests on four faces of Fe and Ni, work functions were 0.25 to 1.0 eV too low, and Fe's mean surface energy matched measurement; other magnets' are untested."}, "notes": ["The slab was started in the crystal's magnetic order, and no other was tried at the face.", "The surface stress is rough: in our test on one face of a metal, it went from 0.8 to 1.9 N/m with the mesh and the thickness.", "The moments are sizes, for each element's outermost atoms, however deep those lie. Each is within a sphere whose radius is about 0.4 of its atom's shortest bond, so a change in that bond at the face changes the value by that alone.", "The cut breaks 32.4 Pt–Pt (2.72 to 2.77 Å) and 16.2 Ni–Pt (2.72 Å) bonds per nm², for the two new faces together.", "The slab is bare and stoichiometric. A learned potential (PET-OMat) chose its cut and starting positions, from which r²SCAN relaxed it. A reconstruction may have been missed, and no other thickness was tried.", "The values leave out spin–orbit coupling.", "The remaining notes are on the crystal's structure and ground state.", "r²SCAN can give a metal moments that are too large, or that the real one lacks, and can choose the wrong order."], "caution": "The crystal's structure or ground state is in some doubt; see the notes after the results.", "structure": {"cell": {"a": 5.412, "c": 4.557}, "sites": [["Ni", "2c", "1/3", "2/3", 0.25], ["Pt", "6h", 0.8325, 0.665, 0.25]], "relaxed_in": "r²SCAN", "starting_structure": "a calculated one from the Alexandria database", "slab": {"atoms": 32, "thickness_A": 18.7, "surface_cell": {"a": 4.56, "b": 5.43, "gamma": 90.0}}}, "values": {"surface_energy_J_per_m2": 1.6, "work_function_eV": 5.28, "tensile_surface_stress_averaged_over_directions_N_per_m": 1.9, "outer_atoms_move_out_from_slab_middle_A": {"Pt": -0.25}, "moment_within_spheres_of_topmost_atoms_μB": {"Ni": 1.15}, "their_moment_within_spheres_in_the_crystal_μB": {"Ni": 1.15}}, "ground_state": {"method": "r²SCAN", "program": "dft", "energy_above_hull_meV_per_atom": 81, "magnetic_order": "antiferromagnetic"}, "notes_on_the_results": {"notes": ["Another cut of this face gives 1.66 J/m².", "The remaining notes are on the crystal's structure and ground state.", "Another structure of this formula, one built by analogy with a form of CoPt₃, in space group R-3m, lies 78 meV per atom below the crystal.", "In its magnetic order, a distortion strains the crystal by up to 0.2%, which is averaged out in the structure that is given."]}, "run_times": {"this_property": ["The learned potential PET-OMat, first guess at the structure, which DFT may not use (16 atoms): 8 s on 4 vCPUs (AMD EPYC).", "The learned potential PET-OMat, screening and relaxations of candidate slabs, 3 runs (at most 96 atoms): from 63 s (1 face) to 3.3 min (9 faces) on 16 vCPUs, summing to 6.1 min.", "r²SCAN relaxation in a fixed cell, 4 runs (spin-polarised, cell with vacuum): from 83 s (32 atoms, 56 k-points, 6 steps) to 6.5 min (64 atoms, 24 k-points, 6 steps) on 16 vCPUs, summing to 12 min.", "r²SCAN single point, 7 runs (spin-polarised): from 42 s (16 atoms, 900 k-points) to 4.2 min (64 atoms, 48 k-points, cell with vacuum) on 16 vCPUs (AMD EPYC), summing to 13 min.", "Together these used 8.5 vCPU-hours.", "These runs were for 4 cuts of its faces together."]}}